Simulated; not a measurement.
{"formula": "KSr2NpCl8", "space_group": "P2/m", "property": "magnetic ground state among collinear orders", "method": {"name": "r²SCAN+U (U = 1 eV on Np)", "program": "dft", "known_error": "Our tests don't give its error for the magnetic order of a compound of Np or Pu, and it can choose the wrong order, or give one to a crystal that really has none."}, "notes": ["The moments are spins alone, and a site's is that within a sphere whose radius is about 0.4 of its atom's shortest bond.", "The values with spin–orbit coupling rest on a further run, with no atom moved and the spins started along c. All the others leave it out. A small change in an actinide's spin doesn't show that the coupling matters little.", "The moments on neptunium are the spins alone, without the orbital moment, which opposes the spin and is usually as large or larger. The real moments on neptunium, and their order, may be quite different, or they may vanish.", "With spin–orbit coupling a gap in r²SCAN+U is usually too narrow, so it needn't be nearer the real one than the gap without."], "caution": "Some of these results are doubtful; see the notes after them.", "values": {"magnetic_order": "ferromagnetic", "kind_of_order_is_decided_in_this_method": false, "net_moment_μB_per_formula_unit": 4.0, "magnetisation_T": 0.12, "site_moments_μB": {"Np": 3.71}, "with_spin_orbit": {"sizes_of_spin_moments_μB": {"Np": 3.58}, "net_spin_moment_μB_per_formula_unit": 3.88}, "without_it_on_the_same_k_points": {"sizes_of_spin_moments_μB": {"Np": 3.71}, "net_spin_moment_μB_per_formula_unit": 4.0}, "list_of_orders": [{"order": "spins opposed in half of the Np–Np pairs at 6.65 Å and all at 9.00 Å", "energy_meV_per_magnetic_atom": -2.3}, {"order": "spins opposed in half of the Np–Np pairs at 6.65 Å and none at 9.00 Å", "energy_meV_per_magnetic_atom": -0.4}, {"order": "parallel spins", "energy_meV_per_magnetic_atom": 0}, {"order": "spins opposed in all of the Np–Np pairs at 6.65 Å and none at 9.00 Å", "energy_meV_per_magnetic_atom": 1.0}]}, "structure": {"cell": {"a": 6.656, "b": 8.996, "c": 6.652, "beta": 90.24}, "sites": [["K", "1a", 0, 0, 0], ["Sr", "2l", 0.5, 0.2455, 0.5], ["Np", "1b", 0, 0.5, 0], ["Cl", "2m", 0.2681, 0, 0.3635], ["Cl", "2n", 0.2591, 0.5, 0.3354], ["Cl", "4o", 0.2405, 0.2796, 0.8476]], "relaxed_in": "r²SCAN+U (U = 1 eV on Np)", "starting_structure": "a calculated one from the Alexandria database"}, "ground_state": {"method": "r²SCAN+U", "program": "dft", "energy_above_hull_meV_per_atom": 69}, "notes_on_the_results": {"notes": ["By their coarse meshes of k-points, the list's energies can be several meV off.", "The magnetic order is undecided, since the lowest states are too close to rank with confidence. One of them has opposed spins and no net moment, and the values are for another.", "This is the lowest state found from eight collinear starts. The list's distances and energies, per Np, are from rougher runs with fewer k-points, on the structure relaxed from parallel spins. With the full k-points, and relaxed only where that promised a gain, the best other state lies within 0.1 meV per Np of it. The list leaves out further states, from +1.5 up.", "The electrons with a U may settle in several states, and this is the lowest that a search found in this cell."]}}